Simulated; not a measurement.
{"formula": "Cu2MnGaSe4", "space_group": "I-42m", "property": "magnetic moments under pressure", "method": {"name": "r²SCAN, from cells of slightly less and more volume with the shape and atoms relaxed, at 0 K", "program": "dft", "known_error": "In our tests of r²SCAN on three strongly magnetic metals, the net moment's fall with pressure was within 12% of the measured one in two of them, but three times too small in YFe₂, and in 29 crystals whose d ln m/d ln V was 1 or more, another meta-GGA found no magnetic order in half, and typically differed by a factor of two in the rest."}, "notes": ["The remaining notes are on the crystal's structure and ground state.", "Without a U, r²SCAN can turn an insulating sulfide or selenide with moments into a metal, as r²SCAN did GaV₄S₈ in our tests, though most such metals had no gap in HSE06 either.", "r²SCAN can give a metal moments that are too large, or that the real one lacks, and can choose the wrong order."], "caution": "The crystal's structure or ground state is in some doubt; see the notes after the results.", "structure": {"cell": {"a": 5.628, "c": 11.152}, "sites": [["Cu", "4d", 0, 0.5, 0.25], ["Mn", "2a", 0, 0, 0], ["Ga", "2b", 0, 0, 0.5], ["Se", "8i", 0.2445, 0.2445, 0.3703]], "relaxed_in": "r²SCAN", "starting_structure": "a calculated one from the Alexandria database"}, "values": {"log_moment_slope_with_log_volume": 0.49, "hydrostatic_bulk_modulus_GPa": 65.2}, "ground_state": {"method": "r²SCAN", "program": "dft", "energy_above_hull_meV_per_atom": 12, "magnetic_order": "ferromagnetic"}, "notes_on_the_results": {"notes": ["With 2% less and more volume (steps of 0.02 in ln V), and the shape and atoms relaxed, in the same magnetic order, the pressure changes by +1.36 and −1.25 GPa, which is a bulk modulus of 65.2 GPa. Each 1% of volume changes a by 0.32% and c by 0.36%.", "The integral of the spin density's size, which is 0.66 μB per atom, changes by −1.00% when squeezed and by +0.97% when stretched, so d ln m/d ln V is 0.49. The net moment doesn't change.", "The remaining notes are on the crystal's structure and ground state.", "The Mn ions lie on a symmetry axis and, by a rough count from the net moment, may have their d level partly filled. Uniform strains that split it led to no clearly lower state, but no run started from a Jahn–Teller distortion that alternates from ion to ion. So r²SCAN could have missed a gap that needs such a distortion, or an order of the orbitals or charges."]}, "run_times": {"this_property": ["r²SCAN relaxation in a fixed cell, 5 runs (8 atoms, 600 k-points, spin-polarised): from 18 s (1 step) to 31 s (3 steps) on 16 vCPUs (AMD EPYC), summing to 1.9 min."]}}